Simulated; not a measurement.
{"formula": "LiSmS2", "space_group": "R-3m", "property": "orbital make-up of the electronic states", "method": {"name": "r²SCAN, with Löwdin's projections of the states", "program": "our DFT code", "known_error": "In our tests on 61 crystals, our DFT code and VASP agreed within 0.05 eV on a centre and 1 point on a share nine times in ten, but another choice of orbitals often changes a share by 10 to 60% of itself, and typically moves a centre by 0.1 eV, or by 0.3 for an early metal's d and 0.7 for a metal's p."}, "notes": ["Our DFT code projects the states on free atoms' orbitals, made orthogonal by Löwdin's method, and our own script averages over energy, so counts and shares are approximate.", "A shell's centre is the mean energy of the middle 80% of its filled states, over all its element's atoms, and its marks are the means around their 10% and 90% points. Its count includes its share of the bonds, so a formally empty shell has one too.", "Energies are from the valence-band top, and states are counted down to −17 eV. A shell may have gaps between its marks, so its centre is a mean and needn't be a level. Weight in a distant band can pull a mark far out, and the centre too.", "The shares of the highest filled and the lowest empty state are means over any states that are degenerate with them. Those within 0.3 eV can differ, since a flatter band nearby can outweigh that state.", "The rest of the states lies in shells that aren't named, such as most elements' outer s, or in no orbital, as between the atoms. Most metals' empty p shells aren't projected on, so their neighbours' counts and shares take in part of that weight.", "The d shell of Sm is wide enough to take in part of the neighbours' states, so its weight in the filled states can be too high.", "The remaining notes are on the crystal's structure and ground state.", "Sm is calculated as trivalent, with its 4f electrons held in the core, so their moment and levels are left out. Its PAW file is pslibrary's, regenerated with an added f projector that was set by agreement with VASP.", "Sm's empty 4f level may really lie below the conduction band, and narrow the gap.", "The gap in r²SCAN is usually too narrow, unless a real 4f level lies inside it."], "caution": "The crystal's structure or ground state is in some doubt; see the notes after the results.", "values": {"filled_shells": {"Sm 5d": {"electrons_per_atom": 1.8, "centre_eV": null, "lower_mark_eV": null, "upper_mark_eV": -1.1}, "S 3p": {"electrons_per_atom": 4.9, "centre_eV": -1.69, "lower_mark_eV": -2.9, "upper_mark_eV": -0.6}}, "shares_within_0.3_eV_of_the_valence_band_top_percent": {"S 3p": 96, "Sm 5d": 1, "the rest": 2}, "shares_within_0.3_eV_of_the_conduction_band_bottom_percent": {"Sm 5d": 81, "S 3p": 11, "the rest": 8}, "shares_of_the_highest_filled_state_percent": {"S 3p": 97, "the rest": 3}, "shares_of_the_lowest_empty_state_percent": {"Sm 5d": 83, "S 3p": 9, "the rest": 8}}, "structure": {"cell": {"a": 3.998, "c": 18.612}, "sites": [["Li", "3a", 0, 0, 0], ["Sm", "3b", 0, 0, 0.5], ["S", "6c", 0, 0, 0.2512]], "relaxed_in": "r²SCAN", "starting_structure": "a calculated one from the Materials Project"}, "ground_state": {"method": "r²SCAN", "program": "our DFT code", "energy_above_hull_meV_per_atom": 0, "magnetic_order_without_4f_moments": "none"}, "notes_on_the_results": {"notes": ["Part of Sm 5d lies far down, among the s bands, which pull its lower mark down to −11.1 eV, and can pull its centre too, which comes out at −2.99 eV, so neither is given as a value.", "The remaining notes are on the crystal's structure and ground state.", "Only estimates put some other structures of this formula higher, so one may still be lower. They rest partly on a stored DFT result in VASP's r²SCAN, shifted by a fit to the scale of our DFT code's r²SCAN, and partly on a structure that a learned potential relaxed, and DFT didn't."]}, "run_times": {"this_property": ["Our DFT code, r²SCAN single point with density of states (4 atoms, 8×8×8 k-mesh, 16×16×16 k-mesh for the density of states): 21 s on 4 vCPUs (Intel Xeon)."]}}